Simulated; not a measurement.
{"reaction": "[Ce(C₄H₅O₆)(H₂O)₆]²⁺ ⇌ [Ce(C₄H₄O₆)(H₂O)₆]⁺ + H⁺", "what": "Loss of a proton from Ce(III) with 1 × L-tartrate, at a net charge of +2", "ligand": {"name": "L-tartrate", "as_a_neutral_molecule": "C₄H₆O₆", "SMILES_without_its_movable_protons,_and_with_its_donors_numbered": "[O-:2]C(=[O:3])[C@H]([O-:1])[C@@H]([O-:6])C([O-:4])=[O:5]"}, "about": "An equilibrium in water at 25 °C and infinite dilution, of the sort that decides what wet etches, cleans and polishes dissolve and keep in solution. A complex here has one central atom, and is given in its lowest form found, with whatever number of bound waters that has. Ions and ligands are crossed to fill series, so many of these species would really precipitate, polymerise or react further, or form too slowly to be seen, and none of that is considered.", "series": ["Loss of a proton from M(III) with 1 × L-tartrate, at a net charge of +2", "Loss of a proton from Ce(III) with 1 × L, at a net charge of +2", "Loss of a proton from Ce(III) with n × L-tartrate, at a net charge of +4 − 2n", "Loss of a proton from Ce(III) with 1 × L-tartrate, at a net charge of q"], "method": {"solvent": "There are two models of the water, both inside a continuum. The fuller one gives each solute 12 explicit outer waters, beyond any that are bound to its centre. The other has no outer waters. The continuum has no hydrogen bonds, and hydrates small or highly charged ions too weakly, so without outer waters a reaction that neutralises charge is often too favourable by many powers of ten.", "structures": "The learned potential OrbMol-v2, with a cheap continuum and corrections from DFT, searched the number of bound waters, the donors, the protons' places, the shape and the conformation. The lowest forms were then relaxed in B3LYP-D4 by PySCF, in C-PCM water with SMD's radii, with def2-SVP on H to F, def2-TZVP on heavier atoms (less the main groups' f functions), and diffuse functions on N, chalcogens and halogens. They were ranked by their free energy in ωB97M-V, the main method, less 8 kJ/mol for each bound water, which is our estimate of its gain from outer waters. The lowest was given outer waters, as were any close second and any likely form with one or two more bound waters, which may last only among outer ones. The lowest of those was then taken, by that method and the potential's vibrations, or by DFT's own where those were in doubt. It's used in every method. The model with no outer waters uses the form from which that cluster was begun, which needn't be its own lowest. Except under its clusters, a species is described below as it is with no outer waters.", "outer_waters": "The learned potential searched about 250 arrangements of the outer waters on that form, and B3LYP-D4 relaxed the whole of the likeliest cluster in which the solute keeps its protons and ligands. Its vibrations are from one-sided differences of DFT's forces, less the potential's estimate of their anharmonic error. A solute X has the chemical potential of X(H₂O)₁₂, less that of (H₂O)₁₂ at a twelfth of the liquid's concentration. One minimum so stands for the liquid's many arrangements. Bound waters may come off as it relaxes, which leaves more than 12 outer ones, and those further ones are subtracted at water's own chemical potential. The solute's conformation isn't searched again among the waters, so it may keep an inner hydrogen bond that they would really open. A free ligand, or an ion with only water's ligands, usually has the mean of two or three independent searches. Any CCSD(T) value with outer waters is ωB97M-V's, plus what CCSD(T) changes in the reaction without them, in which each proton is for this counted as H₃O⁺ less H₂O. There is none if a species has another form among the waters.", "free_energies": "All methods share the terms for nuclear motion: a rigid rotor with B3LYP-D4's unscaled harmonic vibrations, from differences of its forces, with Grimme's free-rotor entropy for modes under about 100 cm⁻¹. Small imaginary wavenumbers, which waters' nearly free turns often give, count as real. The terms include the spin's multiplicity and the symmetry number, which for a complex and its clusters is that of its donors on the nearest ideal polyhedron, halved if it's chiral and its ligand isn't. A linear complex has the whole molecule's, if that is larger. Other forms, conformers and orbital degeneracy aren't counted. Solutes are at 1 mol/L, and water is the pure liquid.", "stand_ins": "So it searched again, with a closed-shell element standing in for the centre, for the forms and outer waters of [Ce(C₄H₅O₆)(H₂O)₆]²⁺, and for the forms and outer waters of [Ce(C₄H₄O₆)(H₂O)₆]⁺. DFT relaxed both results with the real element, and the second was taken if it was clearly lower or a new form.", "energies": "Final energies are single points by PySCF, in the def2-TZVPD basis with density fitting, in SMD's continuum of water at 25 °C, with SMD18's radii for Br and I and at least 2 Å for each metal. Elements past Kr have def2's scalar-relativistic core potentials, and there is no other relativity, no spin–orbit coupling and no counterpoise correction. The second continuum is C-PCM, with 1.2 times the van der Waals radii (1.32 Å for H, and at least 2.4 Å for metals) and no surface tensions. The values in a vacuum are on the same structures. There most ions with two or more negative charges don't bind their last electrons, which only the basis holds in. Ce has def2-TZVP, with no diffuse functions. Open shells are unrestricted. Several fillings of the centre's open shell were tried where its levels lie close. ", "water": "With outer waters, a water molecule's chemical potential is the step from (H₂O)₁₂ to (H₂O)₁₃, by the means of about 16 searches of each. Without them, it's that of one molecule in the continuum, at 55.34 mol/L.", "protons": "With outer waters, the proton's chemical potential is calculated, as the step from (H₂O)₁₂ to H⁺(H₂O)₁₂. Without them it isn't calculated: its hydration free energy is −1112.5 kJ/mol, which Tissandier and colleagues derived from measurements (as given by Kelly, Cramer and Truhlar, J. Phys. Chem. B 111, 408).", "properties": "Charges, spins and Wiberg's bond orders are of ωB97M-V's orbitals in SMD, in intrinsic atomic orbitals that are built on the free atoms' Hartree–Fock orbitals. The frontier levels are that calculation's too, where the lowest empty one is often a diffuse state, and the dipole is about the centre of mass.", "tests": "Of 464 species that were searched again with twice the starts, 13 came out over 14 kJ/mol lower with outer waters, which is 2.5 powers of ten in a constant, and 13 as much higher. The largest fall was 25 kJ/mol. Of 925 searches of outer waters on ions that had several, 1 ended over 25 kJ/mol above their middle one, or the lower of two. Such a stray is left out, but wouldn't be noticed in a complex with a ligand, which nearly always has only one. In 189 reactions with no outer waters, ωB97M-V/def2-QZVPPD was 2.9 kJ/mol from the main method on average (4.2% of their free energies' mean size). In 189 reactions with no outer waters, ωB97M-V by Psi4 was 0.9 kJ/mol from the main method on average (1.3% of their free energies' mean size).", "runs": "The runs below include those on rival forms, whose warnings needn't apply to the forms that are used."}, "results": [{"model": "with 12 outer waters", "equation": "[Ce(C₄H₅O₆)(H₂O)₆]²⁺ ⇌ [Ce(C₄H₄O₆)(H₂O)₆]⁺ + H⁺", "known_error": "Against 183 pKa values of complexes and oxoacids that were measured, or follow from measured constants, ωB97M-V's values with 12 outer waters were 1.6 powers of ten off on average (26% of their mean size), with a mean error of −0.3. The other methods' average misses were: PBE0-D3(BJ) 2.2, r²SCAN-D4 2.6, CCSD(T) 2.1 (on 81). Between like-charged cases that differ only in the ion or the ligand, the 1548 changes were off by 55% of their measured mean size, and 90% of the 1221 of a power of ten or more had the right sign. Within one oxidation state, the 563 changes were off by 80% of their measured mean size, and 85% of the 362 of a power of ten or more had the right sign. The check of ωB97M-V, whose marks were 2 powers of ten, 50% and 85%, was missed. For the 27 with this case's charges, the mean error was −0.4, with a standard deviation of 1.6. For the 9 with this ligand, the mean error was −1.7, with a standard deviation of 3.1. Too few have this ion to give an error for those.", "scatter": "Independent searches of one solute's outer waters scatter by about 6 kJ/mol, which here is a standard deviation of about 1.4 in the value.", "pKa": {"ωB97M-V": 5.2, "PBE0-D3(BJ)": 4.5, "r²SCAN-D4": 2.9}, "agreement": "The 3 methods agree in sign, and span 2.3, or 44% of ωB97M-V's value. They share the structures and the model of the water, whose errors aren't in that spread."}, {"model": "with no outer waters", "equation": "[Ce(C₄H₅O₆)(H₂O)₆]²⁺ ⇌ [Ce(C₄H₄O₆)(H₂O)₆]⁺ + H⁺", "known_error": "Against 184 pKa values of complexes and oxoacids that were measured, or follow from measured constants, ωB97M-V's values with no outer waters were 3.7 powers of ten off on average (61% of their mean size), with a mean error of −1.6. The other methods' average misses were: PBE0-D3(BJ) 3.7, r²SCAN-D4 3.6, LC-ωPBE-D3(BJ) 3.8, CCSD(T) 4.3 (on 98). Between like-charged cases that differ only in the ion or the ligand, the 1583 changes were off by 91% of their measured mean size, and 87% of the 1256 of a power of ten or more had the right sign. Within one oxidation state, the 564 changes were off by 118% of their measured mean size, and 85% of the 363 of a power of ten or more had the right sign. The check of ωB97M-V, whose marks were 2 powers of ten, 50% and 85%, was missed. For the 27 with this case's charges, the mean error was −3.1, with a standard deviation of 2.6. For the 9 with this ligand, the mean error was −3.4, with a standard deviation of 1.5. Too few have this ion to give an error for those.", "pKa": {"ωB97M-V": -1.8, "PBE0-D3(BJ)": 1.2, "r²SCAN-D4": -1.6, "LC-ωPBE-D3(BJ)": 2.0}, "agreement": "The 4 methods differ in sign, and span 3.8, or 211% of ωB97M-V's value. They share the structures and the model of the water, whose errors aren't in that spread.", "in_another_continuum": {"ωB97M-V in C-PCM": -5.7}}], "free_energy's_parts_kJ_per_mol": {"ωB97M-V energy in a vacuum": 589.7, "ωB97M-V SMD solvation": 558.6, "the protons' cited hydration": -1112.5, "B3LYP-D4 nuclear motion, with spin and symmetry": -46.2, "total with no outer waters": -10.5, "ωB97M-V change to the model with outer waters": 40.3, "total with 12 outer waters": 29.9}, "species": [{"species": "[Ce(C₄H₅O₆)(H₂O)₆]²⁺", "spin": "doublet", "spins_tried": ["doublet"], "ωB97M-V_⟨S²⟩": 0.75, "coordination_number": 8, "shape": "square antiprismatic", "bonds_to_the_centre": [{"donor": "carboxyl O of C₄H₅O₆", "B3LYP-D4_lengths_Å": [2.406], "ωB97M-V_bond_orders": [0.47]}, {"donor": "alcohol OH of C₄H₅O₆", "B3LYP-D4_lengths_Å": [2.597], "ωB97M-V_bond_orders": [0.28]}, {"donor": "H₂O", "B3LYP-D4_lengths_Å": [2.55, 2.57, 2.58, 2.582, 2.586, 2.602], "ωB97M-V_bond_orders": [0.33, 0.31, 0.3, 0.3, 0.3, 0.29]}], "ωB97M-V_charges_e": {"Ce": 1.52, "C₄H₅O₆": -0.48, "H₂O, on average": 0.16}, "ωB97M-V_spin_on_the_centre": 1.0, "the_ligands'_movable_protons_are_on": {"alcohol O, bound to the centre": 1, "alcohol O": 1, "carboxyl O": 1}, "most_positive_proton": {"on": "O", "ωB97M-V_charge_e": 0.435, "B3LYP-D4_bond_length_Å": 0.97}, "ωB97M-V_levels_eV": {"highest filled": -9.096, "lowest empty": 0.243}, "ωB97M-V_dipole_D": 26.98, "ωB97M-V_SMD_solvation_energy_kJ_per_mol": -1091.2, "B3LYP-D4_zero_point_energy_kJ_per_mol": 643.7, "symmetry_number": 1, "searched": {"relaxations by the learned potential": 984, "constitutions ranked by DFT": 133, "forms that DFT began to relax": 36}, "other_forms": [{"form": "[Ce(C₄H₅O₆)(H₂O)₈]²⁺", "spin": "doublet", "shape": "tricapped trigonal prismatic", "donors": {"carboxyl O of C₄H₅O₆": 1, "H₂O": 8}, "the_ligands'_movable_protons_are_on": {"alcohol O": 2, "carboxyl O": 1}, "free_energy_above_it_with_no_outer_waters_kJ_per_mol": {"ωB97M-V": 9.8, "PBE0-D3(BJ)": 14.2, "r²SCAN-D4": 3.3, "LC-ωPBE-D3(BJ)": 23.3}}, {"form": "[Ce(C₄H₅O₆)(H₂O)₆]²⁺", "spin": "doublet", "shape": "capped square antiprismatic", "donors": {"carboxyl O of C₄H₅O₆": 1, "alcohol OH of C₄H₅O₆": 2, "H₂O": 6}, "the_ligands'_movable_protons_are_on": {"alcohol O, bound to the centre": 2, "carboxyl O": 1}, "free_energy_above_it_with_no_outer_waters_kJ_per_mol": {"ωB97M-V": 2.0, "PBE0-D3(BJ)": 10.0, "r²SCAN-D4": 3.7, "LC-ωPBE-D3(BJ)": 7.7}}], "B3LYP-D4_harmonic_wavenumbers_cm⁻¹": "9 28 40 52 53 59 65 75 82 82 91 93 99 105 110 112 120 125 129 137 138 150 183 200 208 214 224 225 240 244 247 259 260 266 269 270 273 276 285 296 322 389 392 392 395 400 404 453 499 539 592 603 669 690 752 781 839 886 906 994 1063 1130 1193 1206 1222 1256 1300 1352 1371 1391 1421 1562 1564 1565 1570 1571 1586 1638 1784 3109 3116 3439 3575 3754 3757 3757 3758 3758 3784 3787 3803 3834 3836 3837 3837 3838", "B3LYP-D4_atoms_Å": "Ce 0.000 0.000 0.000; O 0.824 1.229 -1.896; C 1.298 2.413 -1.950; O 1.566 3.038 -2.986; C 1.563 3.112 -0.599; O 1.197 2.255 0.478; C 0.784 4.432 -0.517; O -0.613 4.204 -0.648; C 1.071 5.130 0.817; O 0.011 5.377 1.573; O 2.192 5.438 1.167; H 2.637 3.342 -0.551; H 1.146 5.098 -1.313; O -1.910 -1.089 -1.332; O 1.099 -1.830 -1.452; O -0.590 0.682 2.423; O -1.818 1.770 -0.258; O -0.500 -2.228 1.247; O 2.225 -0.548 1.185; H 1.830 -1.542 -2.023; H -0.381 1.604 2.645; H 2.430 -1.487 1.320; H -2.425 1.853 0.494; H -1.890 -2.051 -1.459; H -0.187 -2.305 2.163; H -0.979 4.749 -1.362; H -0.209 0.152 3.142; H -2.819 -0.878 -1.065; H 2.367 -0.126 2.047; H 1.905 2.218 1.140; H -1.432 -2.500 1.273; H -1.415 2.663 -0.377; H 1.416 -2.635 -1.012; H -0.788 5.048 1.106", "forms_compared_with_outer_waters": {"about": "Each is from its own search, and as DFT left it. Their free energies are by ωB97M-V and B3LYP-D4's vibrations, since the learned potential's were in doubt here.", "forms": [{"form": "[Ce(C₄H₅O₆)(H₂O)₆]²⁺", "spin": "doublet", "shape": "dodecahedral", "donors": {"carboxyl O of C₄H₅O₆": 1, "alcohol OH of C₄H₅O₆": 1, "H₂O": 6}, "the_ligands'_movable_protons_are_on": {"alcohol O, bound to the centre": 1, "alcohol O": 1, "carboxyl O": 1}, "free_energy_kJ_per_mol": 0}, {"form": "[Ce(C₄H₅O₆)(H₂O)₈]²⁺", "spin": "doublet", "shape": "capped square antiprismatic", "donors": {"carboxyl O of C₄H₅O₆": 1, "H₂O": 8}, "the_ligands'_movable_protons_are_on": {"alcohol O": 2, "carboxyl O": 1}, "free_energy_kJ_per_mol": 17}]}, "its_clusters_with_outer_waters": [{"hydrogen_bonds_given_to_the_outer_waters": 13, "hydrogen_bonds_taken_from_them": 7, "ωB97M-V_charge_on_them_e": 0.51, "B3LYP-D4_bonds_to_the_centre_Å": {"carboxyl O of C₄H₅O₆": [2.465], "alcohol OH of C₄H₅O₆": [2.552], "H₂O": [2.559, 2.561, 2.563, 2.599, 2.62, 2.621]}, "ωB97M-V_chemical_potential_less_that_with_no_outer_waters_kJ_per_mol": -32.3}], "the_first_cluster's_B3LYP-D4_atoms_Å": "Ce 0.000 0.000 0.000; O 1.323 0.819 -1.912; C 1.980 1.908 -1.989; O 2.570 2.319 -3.006; C 2.045 2.769 -0.717; O 1.321 2.158 0.330; C 1.479 4.175 -0.986; O 0.114 4.118 -1.343; C 1.625 5.021 0.280; O 0.484 5.440 0.807; O 2.695 5.284 0.797; H 3.108 2.867 -0.446; H 2.078 4.658 -1.773; O -1.780 -0.895 -1.613; O 0.870 -2.323 -0.842; O -0.765 1.132 2.211; O -1.454 1.916 -0.873; O -0.861 -1.864 1.629; O 2.161 -0.506 1.278; H 1.450 -2.182 -1.633; H -0.381 1.984 2.531; H 2.151 -1.395 1.693; H -2.175 2.091 -0.234; H -1.732 -1.873 -1.713; H -1.011 -1.568 2.554; H -0.013 4.397 -2.300; H -0.813 0.540 2.997; H -2.662 -0.729 -1.203; H 2.388 0.161 1.957; H 1.863 2.110 1.166; H -1.694 -2.319 1.346; H -0.929 2.745 -0.966; H 1.401 -2.757 -0.146; H -0.242 5.148 0.206; O 2.146 -1.517 -3.092; H 1.920 -0.598 -2.815; H 3.115 -1.543 -3.121; O -0.175 4.795 -3.866; H 0.171 4.038 -4.405; H -1.109 4.882 -4.113; O -4.095 -0.549 -0.158; H -4.961 -0.393 -0.565; H -3.898 0.253 0.388; O 1.573 -3.131 1.753; H 0.623 -2.883 1.840; H 1.725 -3.880 2.348; O -3.152 -2.976 0.700; H -3.740 -3.463 1.296; H -3.634 -2.155 0.439; O -3.262 1.656 1.215; H -2.436 1.483 1.730; H -3.809 2.244 1.755; O -1.491 -3.665 -1.481; H -2.054 -3.615 -0.680; H -0.600 -3.374 -1.188; O 4.664 3.572 1.903; H 5.118 4.088 2.587; H 4.089 4.216 1.440; O 2.608 1.929 2.631; H 3.404 2.500 2.498; H 1.942 2.489 3.082; O 0.321 3.458 3.205; H -0.065 3.778 4.035; H 0.275 4.212 2.591; O -1.026 -0.770 4.167; H -1.832 -0.769 4.706; H -0.303 -0.982 4.779; O 0.903 2.645 -5.161; H 1.414 2.867 -5.955; H 1.575 2.424 -4.474"}, {"species": "[Ce(C₄H₄O₆)(H₂O)₆]⁺", "spin": "doublet", "spins_tried": ["doublet"], "ωB97M-V_⟨S²⟩": 0.75, "coordination_number": 8, "shape": "dodecahedral", "bonds_to_the_centre": [{"donor": "carboxyl O of C₄H₄O₆", "B3LYP-D4_lengths_Å": [2.442, 2.473], "ωB97M-V_bond_orders": [0.44, 0.4]}, {"donor": "H₂O", "B3LYP-D4_lengths_Å": [2.575, 2.587, 2.594, 2.599, 2.601, 2.605], "ωB97M-V_bond_orders": [0.3, 0.31, 0.29, 0.3, 0.29, 0.29]}], "ωB97M-V_charges_e": {"Ce": 1.48, "C₄H₄O₆": -1.35, "H₂O, on average": 0.14}, "ωB97M-V_spin_on_the_centre": 1.01, "the_ligands'_movable_protons_are_on": {"alcohol O": 2}, "most_positive_proton": {"on": "O", "ωB97M-V_charge_e": 0.43, "B3LYP-D4_bond_length_Å": 0.971}, "ωB97M-V_levels_eV": {"highest filled": -8.999, "lowest empty": 0.34}, "ωB97M-V_dipole_D": 25.9, "ωB97M-V_SMD_solvation_energy_kJ_per_mol": -532.6, "B3LYP-D4_zero_point_energy_kJ_per_mol": 613.2, "symmetry_number": 1, "searched": {"relaxations by the learned potential": 1032, "constitutions ranked by DFT": 144, "forms that DFT began to relax": 36}, "other_forms": [{"form": "[Ce(C₄H₄O₆)(H₂O)₅]⁺", "spin": "doublet", "shape": "dodecahedral", "donors": {"carboxyl O of C₄H₄O₆": 2, "alcohol OH of C₄H₄O₆": 1, "H₂O": 5}, "the_ligands'_movable_protons_are_on": {"alcohol O, bound to the centre": 1, "alcohol O": 1}, "free_energy_above_it_with_no_outer_waters_kJ_per_mol": {"ωB97M-V": 1.2, "PBE0-D3(BJ)": 0.3, "r²SCAN-D4": 6.3, "LC-ωPBE-D3(BJ)": -5.5}}], "B3LYP-D4_harmonic_wavenumbers_cm⁻¹": "7 24 32 46 50 65 70 80 84 88 90 98 103 112 115 120 121 139 148 166 184 189 196 207 213 226 232 237 245 249 253 266 270 274 276 284 296 300 318 334 363 374 384 386 400 402 462 465 515 568 697 718 755 795 810 830 947 949 1034 1095 1108 1197 1226 1255 1335 1360 1369 1453 1461 1563 1564 1565 1568 1579 1584 1597 1610 3054 3098 3361 3405 3699 3754 3756 3757 3759 3760 3804 3806 3834 3836 3837 3839", "B3LYP-D4_atoms_Å": "Ce 0.000 0.000 0.000; O 0.959 -1.176 -1.913; C 2.181 -1.156 -2.285; O 3.119 -1.693 -1.662; C 2.478 -0.338 -3.547; O 3.579 -0.904 -4.231; C 2.795 1.146 -3.188; O 3.027 1.872 -4.379; C 1.666 1.767 -2.358; O 1.637 1.476 -1.121; O 0.817 2.468 -2.951; H 1.577 -0.345 -4.184; H 3.723 1.159 -2.598; O 0.735 1.419 2.019; O -0.554 -2.048 1.492; O -1.923 -1.317 -1.163; O 2.216 -1.034 0.882; O -1.296 1.796 -1.337; O -2.185 0.558 1.296; H 3.765 -0.348 -5.004; H 2.170 2.237 -4.664; H 1.675 1.658 2.047; H 0.254 2.249 2.171; H 0.000 -2.177 2.278; H -1.469 -2.149 1.799; H -1.871 -1.317 -2.132; H -2.815 -0.995 -0.954; H 2.673 -1.384 0.079; H 2.832 -0.398 1.276; H -0.664 2.172 -1.999; H -2.055 1.466 -1.843; H -2.151 0.418 2.256; H -2.510 1.465 1.181", "forms_compared_with_outer_waters": {"about": "Each is from its own search, and as DFT left it. Their free energies are by ωB97M-V and the learned potential's vibrations, and are unsure by about 10 kJ/mol. ", "forms": [{"form": "[Ce(C₄H₄O₆)(H₂O)₆]⁺", "spin": "doublet", "shape": "dodecahedral", "donors": {"carboxyl O of C₄H₄O₆": 2, "H₂O": 6}, "the_ligands'_movable_protons_are_on": {"alcohol O": 2}, "free_energy_kJ_per_mol": 0}, {"form": "[Ce(C₄H₄O₆)(H₂O)₇]⁺", "spin": "doublet", "shape": "capped square antiprismatic", "donors": {"carboxyl O of C₄H₄O₆": 2, "H₂O": 7}, "the_ligands'_movable_protons_are_on": {"alcohol O": 2}, "free_energy_kJ_per_mol": 2}]}, "its_clusters_with_outer_waters": [{"hydrogen_bonds_given_to_the_outer_waters": 10, "hydrogen_bonds_taken_from_them": 9, "ωB97M-V_charge_on_them_e": 0.18, "B3LYP-D4_bonds_to_the_centre_Å": {"carboxyl O of C₄H₄O₆": [2.528, 2.56], "H₂O": [2.567, 2.583, 2.585, 2.613, 2.633, 2.635]}, "ωB97M-V_chemical_potential_less_that_with_no_outer_waters_kJ_per_mol": 1.0}], "the_first_cluster's_B3LYP-D4_atoms_Å": "Ce 0.000 0.000 0.000; O 0.951 -1.476 -1.820; C 2.118 -1.383 -2.325; O 3.169 -1.678 -1.713; C 2.206 -0.830 -3.749; O 3.284 -1.447 -4.424; C 2.400 0.714 -3.740; O 2.373 1.197 -5.067; C 1.338 1.383 -2.866; O 1.505 1.311 -1.604; O 0.352 1.899 -3.434; H 1.251 -1.045 -4.256; H 3.396 0.925 -3.324; O 0.910 1.808 1.608; O -0.365 -1.579 2.049; O -1.995 -1.488 -0.690; O 2.340 -0.910 0.800; O -1.367 1.681 -1.377; O -2.002 0.821 1.500; H 3.326 -1.076 -5.320; H 1.447 1.421 -5.273; H 1.893 1.755 1.704; H 0.540 1.567 2.489; H 0.259 -2.338 2.134; H -1.274 -1.929 2.105; H -1.853 -2.393 -1.079; H -2.518 -1.649 0.132; H 2.797 -1.209 -0.022; H 2.895 -0.196 1.193; H -0.884 1.835 -2.228; H -2.268 1.342 -1.605; H -1.587 0.887 2.393; H -2.436 1.698 1.353; O -3.645 0.323 -1.962; H -4.415 0.468 -1.392; H -3.163 -0.436 -1.555; O -3.011 3.351 1.318; H -3.653 3.525 0.612; H -2.150 3.688 0.967; O -1.630 -4.008 -1.597; H -2.255 -4.606 -1.161; H -0.755 -4.173 -1.163; O 3.585 1.348 1.685; H 4.257 1.558 2.349; H 3.930 1.649 0.797; O 4.122 1.965 -0.837; H 3.205 1.742 -1.114; H 4.669 1.232 -1.208; O 0.896 -4.029 -0.623; H 1.150 -3.954 0.320; H 0.978 -3.112 -0.964; O -3.186 -1.604 1.757; H -3.024 -0.632 1.777; H -4.122 -1.742 1.964; O 5.482 -0.209 -1.903; H 6.103 -0.619 -1.282; H 4.696 -0.807 -1.911; O -1.035 0.877 6.376; H -1.939 0.591 6.584; H -0.473 0.354 6.968; O -0.406 0.679 3.710; H -0.623 0.697 4.671; H -0.291 -0.255 3.441; O -0.523 3.818 0.231; H 0.054 3.262 0.798; H -0.826 3.178 -0.449; O 1.717 -3.295 1.962; H 2.236 -3.658 2.695; H 2.174 -2.471 1.667"}], "run_times": ["a search by a learned potential (OrbMol-v2, with a cheap continuum), with single points by B3LYP-D4 in C-PCM water in PySCF, 2 runs (33 to 40 atoms): 1,486 to 2,543 s each on 16 vCPUs (AMD EPYC, Intel Xeon).", "relaxation of the likeliest forms by B3LYP-D4 in C-PCM water, in PySCF, 8 runs (36 to 43 atoms): 3,370 to 7,298 s each on 32 vCPUs (AMD EPYC).", "a search by a learned potential (OrbMol-v2, with a cheap continuum), with single points and forces by B3LYP-D4 in C-PCM water in PySCF, 4 runs (36 to 43 atoms): 3,653 to 5,067 s each on 16 vCPUs (AMD EPYC, Intel Xeon).", "a search by a learned potential (OrbMol-v2, with a cheap continuum and a closed-shell stand-in for the centre), with single points by B3LYP-D4 in C-PCM water in PySCF, 2 runs (39 to 40 atoms): 3,990 to 4,145 s each on 16 vCPUs (AMD EPYC).", "a search by a learned potential (OrbMol-v2, with a cheap continuum and a closed-shell stand-in for the centre), with single points and forces by B3LYP-D4 in C-PCM water in PySCF, 2 runs (39 to 40 atoms): 4,478 to 4,609 s each on 16 vCPUs (AMD EPYC, Intel Xeon).", "a search by a learned potential (OrbMol-v2, with a cheap continuum), with single points by B3LYP-D4 in C-PCM water in PySCF (3 atoms): 18 s on 8 vCPUs (AMD EPYC).", "relaxation of the likeliest forms by B3LYP-D4 in C-PCM water, in PySCF (3 atoms): 17 s on 4 vCPUs (AMD EPYC).", "vibrations by B3LYP-D4 in C-PCM water, in PySCF (3 atoms): 5 s on 4 vCPUs (AMD EPYC).", "def2-TZVPD single points in PySCF, in four functionals in SMD water, and in ωB97M-V also in C-PCM and a vacuum (3 atoms): 11 s on 4 vCPUs (AMD EPYC).", "def2-TZVPD single points in PySCF, in four functionals in SMD water, and in ωB97M-V also in C-PCM and a vacuum, 16 runs (33 to 40 atoms): 930 to 2,266 s each on 16 vCPUs (AMD EPYC, Intel Xeon).", "def2-TZVPD single points in PySCF, in four functionals in SMD water, and in ωB97M-V also in C-PCM and a vacuum, 12 runs (24 to 31 atoms): 1,089 to 2,257 s each on 8 vCPUs (AMD EPYC, Intel Xeon).", "vibrations by B3LYP-D4 in C-PCM water, in PySCF, 13 runs (30 to 40 atoms): 800 to 2,054 s each on 32 vCPUs (AMD EPYC, Intel Xeon).", "relaxation of the likeliest forms by B3LYP-D4 in C-PCM water, in PySCF, 3 runs (33 to 34 atoms): 1,568 to 4,734 s each on 16 vCPUs (AMD EPYC, Intel Xeon).", "a search of outer waters by a learned potential (OrbMol-v2, with a cheap continuum), 4 runs (69 to 76 atoms): 1,276 to 1,742 s each on 32 vCPUs (AMD EPYC, Intel Xeon).", "relaxation with outer waters by B3LYP-D4 in C-PCM water, in PySCF, 8 runs (69 to 76 atoms): 2,174 to 6,445 s each on 32 vCPUs (AMD EPYC, Intel Xeon).", "a search of outer waters by a learned potential (OrbMol-v2, with a cheap continuum), with a closed-shell stand-in for the centre, 4 runs (69 to 76 atoms): 2,623 to 3,678 s each on 32 vCPUs (AMD EPYC).", "def2-TZVPD single points in PySCF, in three functionals in SMD water, 4 runs (69 to 76 atoms): 1,687 to 2,638 s each on 60 vCPUs (AMD EPYC, Intel Xeon).", "vibrations with outer waters by B3LYP-D4 in C-PCM water, in PySCF, 30 runs (69 to 76 atoms): 2,282 to 5,613 s each on 32 vCPUs (AMD EPYC, Intel Xeon).", "a search for forms with more bound waters by a learned potential (OrbMol-v2, with a cheap continuum), with single points by B3LYP-D4 in C-PCM water in PySCF (36 atoms): 351 s on 16 vCPUs (Intel Xeon)."]}